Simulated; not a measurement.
{"formula": "Sc2Fe2Ge2C", "space_group": "C2/m", "property": "electric field gradients and quadrupole couplings", "method": {"name": "r²SCAN", "program": "dft", "known_error": "In our tests on 74 crystals, none a known magnet or with a U, 83 quadrupole couplings lay typically 10% from the measured ones, but small ones can be far off, and in four salts with nearly degenerate d orbitals Fe's Mössbauer splittings were mostly 1.6 to 3 times too large."}, "notes": ["The gradients are for atoms at rest. Vzz is the tensor's principal value of largest size. A coupling is the size of eQVzz/h, for the isotope's tabulated quadrupole moment Q (Stone, IAEA, INDC(NDS)-0833, 2021).", "The gradients are those of the magnetic state, whose order, uneven filling of the orbitals or slight distortion can give a site a gradient or an asymmetry that the structure's symmetry forbids. Where it makes a site's atoms differ, the largest is given. An NQR line leaves out the hyperfine field of that order, which would split it.", "The remaining notes are on the crystal's structure and ground state.", "r²SCAN can give a metal moments that are too large, or that the real one lacks, and can choose the wrong order."], "caution": "Some of these results are doubtful; see the notes after them.", "values": {"sites": {"Sc": {"Vzz_1e21_V_per_m2": 1.37, "asymmetry": 0.93, "Vzz_axis": "at 88° to its shortest bond (to C)", "isotope": "45Sc", "quadrupole_coupling_size_MHz": 7.31, "highest_NQR_line_MHz": 1.42}, "Fe": {"Vzz_1e21_V_per_m2": -5.26, "asymmetry": 0.38}, "Ge": {"Vzz_1e21_V_per_m2": 6.31, "asymmetry": 0.27, "isotope": "73Ge", "quadrupole_coupling_size_MHz": 29.9, "highest_NQR_line_MHz": 4.96}, "C": {"Vzz_1e21_V_per_m2": -1.91, "asymmetry": 0.43}}}, "structure": {"cell": {"a": 10.391, "b": 3.583, "c": 6.722, "beta": 124.36}, "sites": [["Sc", "4i", 0.4391, 0, 0.7249], ["Fe", "4i", 0.2003, 0, 0.0764], ["Ge", "4i", 0.1442, 0, 0.6589], ["C", "2a", 0, 0, 0]], "relaxed_in": "r²SCAN", "starting_structure": "a calculated one, made by putting other elements into a structure from the Materials Project or the Crystallography Open Database and relaxing it with the learned potential PET-OMat"}, "ground_state": {"method": "r²SCAN", "program": "dft", "energy_above_hull_meV_per_atom": 0, "magnetic_order": "antiferromagnetic"}, "notes_on_the_results": {"notes": ["At Fe, Ge and C, a coarser mesh of k-points may change the gradient by up to a quarter, or by 0.04 × 10²¹ V/m² where it is small.", "Where the asymmetry is near 1, Vzz's sign and axis say little."]}, "run_times": {"this_property": ["r²SCAN single point with electric field gradients, 2 runs (14 atoms, spin-polarised): 64 s (540 k-points) and 2.8 min (960 k-points) on 16 vCPUs (AMD EPYC)."]}}